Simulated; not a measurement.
{"series": "A free film of a compound in the phase polar orthorhombic (Pca2₁) with (001) faces, 6 layers of cations thick, at -3% biaxial strain, bare", "what_changes": "the compound", "about": "These values are gathered from the members' own records, and the series may have further members that aren't given here. A pair of members is compared in the methods that have both. The methods disagree on it if two put it in opposite orders, each by more than any stated margin, and it's otherwise too close to tell if one is within that margin. Signs are counted likewise. A percentage is null where the mean size is within the margin. Agreement between methods doesn't show that they're right.", "quantities": [{"quantity": "the film's energy over the compound's usual crystal, in meV per cation", "methods_and_checks": ["Single points, in VASP unless another code is named, on r²SCAN+rVV10 structures that the learned potential PET-MAD searched, at 0 K with static nuclei. One-shot HSE06 is HSE06's energy and levels on r²SCAN+rVV10's orbitals, without self-consistency. r²SCAN+rVV10's bare surface energies, as means over Wulff shapes, against 17 measured on oxides, nearly all by calorimetry on powders: 28% off on average (our mark is 25%), and 7 are too large in size; the changes between them are 79% off (mark 50%), and 37 of 49 go the right way. This missed our marks. The measurements disagree too: monoclinic ZrO2 has 3.45 J/m² by its heat of solution (Radha et al., 2009), and 1.93 by that of adsorbing water (Drazin and Castro, 2015). r²SCAN+rVV10's shifts of the outer atoms, against 18 from diffraction on TiO2, Al2O3, MgO and ZnO: 64% off on average (our mark is 40%), and 12 are too large in size; 16 of 18 have the right sign. This missed our marks. A search with twice the effort, from another seed, found a lower form, by over 0.02 J/m², in 0 of 40 bare films that keep their phase. The largest gain was 0.00 J/m², or 0% of their mean surface energy. The records give the forms so found, but a film with no such start may have missed as much."], "members": [{"member": "HfO2", "note": "It has left its phase, as it was cut.", "r²SCAN+rVV10": 595.3, "r²SCAN": 536.1, "PBEsol": 511.8, "LDA": 556.6, "one-shot HSE06": 487.4, "HSE06": 485.5}, {"member": "ZrO2", "note": "It has left its phase, as it was cut, and its middle fits the tetragonal (P4₂/nmc) crystal.", "r²SCAN+rVV10": 534.2, "r²SCAN": 487.9, "PBEsol": 463.2, "LDA": 502.9, "one-shot HSE06": 461.2, "HSE06": 461.2}, {"member": "Hf0.5Zr0.5O2", "note": "It has left its phase, as it was cut.", "r²SCAN+rVV10": 560.1, "r²SCAN": 502.8, "PBEsol": 474.4, "LDA": 517.7, "one-shot HSE06": 458.8, "HSE06": 458.4}], "agreement": {"margin": 3.0, "all methods": {"on_each_member's_sign": {"agree": 3, "disagree": 0}, "on_each_pair's_order": {"agree": 2, "disagree": 0, "too_close_to_tell": 1}}, "r²SCAN against r²SCAN+rVV10": {"on_each_member's_sign": {"agree": 3, "disagree": 0}, "on_each_pair's_order": {"agree": 3, "disagree": 0}, "mean_difference": -54.3, "mean_absolute_difference_as_percent_of_the_mean_size": 9.6, "mean_absolute_difference_in_changes_between_members_as_percent_of_their_mean_size": 21.1}, "PBEsol against r²SCAN+rVV10": {"on_each_member's_sign": {"agree": 3, "disagree": 0}, "on_each_pair's_order": {"agree": 3, "disagree": 0}, "mean_difference": -80.1, "mean_absolute_difference_as_percent_of_the_mean_size": 14.2, "mean_absolute_difference_in_changes_between_members_as_percent_of_their_mean_size": 24.1}, "LDA against r²SCAN+rVV10": {"on_each_member's_sign": {"agree": 3, "disagree": 0}, "on_each_pair's_order": {"agree": 3, "disagree": 0}, "mean_difference": -37.5, "mean_absolute_difference_as_percent_of_the_mean_size": 6.7, "mean_absolute_difference_in_changes_between_members_as_percent_of_their_mean_size": 18.2}, "one-shot HSE06 against r²SCAN+rVV10": {"on_each_member's_sign": {"agree": 3, "disagree": 0}, "on_each_pair's_order": {"agree": 2, "disagree": 0, "too_close_to_tell": 1}, "mean_difference": -94.1, "mean_absolute_difference_as_percent_of_the_mean_size": 16.7, "mean_absolute_difference_in_changes_between_members_as_percent_of_their_mean_size": 57.1}, "HSE06 against r²SCAN+rVV10": {"on_each_member's_sign": {"agree": 3, "disagree": 0}, "on_each_pair's_order": {"agree": 2, "disagree": 0, "too_close_to_tell": 1}, "mean_difference": -94.8, "mean_absolute_difference_as_percent_of_the_mean_size": 16.8, "mean_absolute_difference_in_changes_between_members_as_percent_of_their_mean_size": 60.2}}}, {"quantity": "the film's gap, in eV", "methods_and_checks": ["Single points, in VASP unless another code is named, on r²SCAN+rVV10 structures that the learned potential PET-MAD searched, at 0 K with static nuclei. One-shot HSE06 is HSE06's energy and levels on r²SCAN+rVV10's orbitals, without self-consistency. The crystals' ionisation energies in HSE06, one-shot or self-consistent, against 9 from photoemission on oxides and GaN: 7% off on average (our mark is 10%), and 3 are too large in size; the changes between them are 71% off (mark 50%), and 24 of 27 go the right way. This missed our marks. A search with twice the effort, from another seed, found a lower form, by over 0.02 J/m², in 0 of 40 bare films that keep their phase. The largest gain was 0.00 J/m², or 0% of their mean surface energy. The records give the forms so found, but a film with no such start may have missed as much. One-shot gaps are wider than self-consistent ones by 10% in TiO2, 32% in CeO2, and within 5% of them in our other compounds that had both."], "members": [{"member": "HfO2", "note": "It has left its phase, as it was cut.", "r²SCAN+rVV10": 4.35, "one-shot HSE06": 5.58, "HSE06": 5.46}, {"member": "ZrO2", "note": "It has left its phase, as it was cut, and its middle fits the tetragonal (P4₂/nmc) crystal.", "r²SCAN+rVV10": 4.07, "one-shot HSE06": 5.29, "HSE06": 5.17}, {"member": "Hf0.5Zr0.5O2", "note": "It has left its phase, as it was cut.", "r²SCAN+rVV10": 4.34, "one-shot HSE06": 5.55, "HSE06": 5.44}], "agreement": {"margin": 0.05, "all methods": {"on_each_member's_sign": {"agree": 3, "disagree": 0}, "on_each_pair's_order": {"agree": 2, "disagree": 0, "too_close_to_tell": 1}}, "one-shot HSE06 against r²SCAN+rVV10": {"on_each_member's_sign": {"agree": 3, "disagree": 0}, "on_each_pair's_order": {"agree": 2, "disagree": 0, "too_close_to_tell": 1}, "mean_difference": 1.22, "mean_absolute_difference_as_percent_of_the_mean_size": 28.7, "mean_absolute_difference_in_changes_between_members_as_percent_of_their_mean_size": 7.1}, "HSE06 against r²SCAN+rVV10": {"on_each_member's_sign": {"agree": 3, "disagree": 0}, "on_each_pair's_order": {"agree": 2, "disagree": 0, "too_close_to_tell": 1}, "mean_difference": 1.1, "mean_absolute_difference_as_percent_of_the_mean_size": 25.9, "mean_absolute_difference_in_changes_between_members_as_percent_of_their_mean_size": 3.6}}}, {"quantity": "the vacuum's level beside the polarisation's negative face, over that beside its positive one, in eV", "methods_and_checks": ["Single points, in VASP unless another code is named, on r²SCAN+rVV10 structures that the learned potential PET-MAD searched, at 0 K with static nuclei. One-shot HSE06 is HSE06's energy and levels on r²SCAN+rVV10's orbitals, without self-consistency. It hasn't been checked against measurements. A search with twice the effort, from another seed, found a lower form, by over 0.02 J/m², in 0 of 40 bare films that keep their phase. The largest gain was 0.00 J/m², or 0% of their mean surface energy. The records give the forms so found, but a film with no such start may have missed as much."], "members": [{"member": "HfO2", "note": "It has left its phase, as it was cut.", "r²SCAN+rVV10": 0.01, "r²SCAN": 0.01, "PBEsol": 0.01, "LDA": 0.01}, {"member": "ZrO2", "note": "It has left its phase, as it was cut, and its middle fits the tetragonal (P4₂/nmc) crystal.", "r²SCAN+rVV10": 0.0, "r²SCAN": 0.0, "PBEsol": 0.0, "LDA": 0.0}, {"member": "Hf0.5Zr0.5O2", "note": "It has left its phase, as it was cut.", "r²SCAN+rVV10": 0.0, "r²SCAN": 0.0, "PBEsol": 0.0, "LDA": 0.0}], "agreement": {"margin": 0.05, "all methods": {"on_each_member's_sign": {"agree": 0, "disagree": 0, "too_close_to_tell": 3}, "on_each_pair's_order": {"agree": 0, "disagree": 0, "too_close_to_tell": 3}}, "r²SCAN against r²SCAN+rVV10": {"on_each_member's_sign": {"agree": 0, "disagree": 0, "too_close_to_tell": 3}, "on_each_pair's_order": {"agree": 0, "disagree": 0, "too_close_to_tell": 3}, "mean_difference": 0.0, "mean_absolute_difference_as_percent_of_the_mean_size": null, "mean_absolute_difference_in_changes_between_members_as_percent_of_their_mean_size": null}, "PBEsol against r²SCAN+rVV10": {"on_each_member's_sign": {"agree": 0, "disagree": 0, "too_close_to_tell": 3}, "on_each_pair's_order": {"agree": 0, "disagree": 0, "too_close_to_tell": 3}, "mean_difference": 0.0, "mean_absolute_difference_as_percent_of_the_mean_size": null, "mean_absolute_difference_in_changes_between_members_as_percent_of_their_mean_size": null}, "LDA against r²SCAN+rVV10": {"on_each_member's_sign": {"agree": 0, "disagree": 0, "too_close_to_tell": 3}, "on_each_pair's_order": {"agree": 0, "disagree": 0, "too_close_to_tell": 3}, "mean_difference": 0.0, "mean_absolute_difference_as_percent_of_the_mean_size": null, "mean_absolute_difference_in_changes_between_members_as_percent_of_their_mean_size": null}}}]}